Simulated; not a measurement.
{"series": "Ions by the loss of Me from AsHₙMe, in the gas", "what_changes": "the number of H ligands, n", "about": "These values are gathered from the members' own records, and the series may have further members that aren't given here. A pair of members is compared in the methods that have both. The methods disagree on it if two put it in opposite orders, each by more than any stated margin, and it's otherwise too close to tell if one is within that margin. Signs are counted likewise. A percentage is null where the mean size is within the margin. Agreement between methods doesn't show that they're right.", "quantities": [{"quantity": "the threshold at 0 K of dissociative attachment, with the electron on what is lost, in eV", "methods_and_checks": ["A threshold is the least energy that an electron has to bring for the parts at rest, with no barrier or resonance calculated, and a negative one means that the step gives out energy. Single points in PySCF, in a triple-zeta basis with diffuse functions (quadruple zeta for CCSD(T)), on ωB97X-D3(BJ) structures, with a shared spin–orbit shift and, unless the value is vertical, zero-point energy. A member may never have been made. Each ion has the lowest form that any start reached. Other isomers weren't searched for, and may lie lower. Thresholds of attachment aren't checked against measurements."], "members": [{"member": "e⁻ + AsMe → As + CH3⁻", "ωB97M-V": 2.35, "PBE0-D3(BJ)": 2.49, "r²SCAN-D4": 2.46, "B2GP-PLYP-D3(BJ)": 2.36, "CCSD(T)": 2.2}, {"member": "e⁻ + AsHMe → AsH + CH3⁻", "ωB97M-V": 2.46, "PBE0-D3(BJ)": 2.58, "r²SCAN-D4": 2.5, "B2GP-PLYP-D3(BJ)": 2.48, "CCSD(T)": 2.37}, {"member": "e⁻ + AsH2Me → AsH2 + CH3⁻", "ωB97M-V": 2.59, "PBE0-D3(BJ)": 2.69, "r²SCAN-D4": 2.57, "B2GP-PLYP-D3(BJ)": 2.63, "CCSD(T)": 2.56}], "agreement": {"margin": 0.05, "all methods": {"on_each_member's_sign": {"agree": 3, "disagree": 0}, "on_each_pair's_order": {"agree": 2, "disagree": 0, "too_close_to_tell": 1}}, "PBE0-D3(BJ) against ωB97M-V": {"on_each_member's_sign": {"agree": 3, "disagree": 0}, "on_each_pair's_order": {"agree": 3, "disagree": 0}, "mean_difference": 0.12, "mean_absolute_difference_as_percent_of_the_mean_size": 4.9, "mean_absolute_difference_in_changes_between_members_as_percent_of_their_mean_size": 16.7}, "r²SCAN-D4 against ωB97M-V": {"on_each_member's_sign": {"agree": 3, "disagree": 0}, "on_each_pair's_order": {"agree": 2, "disagree": 0, "too_close_to_tell": 1}, "mean_difference": 0.0433, "mean_absolute_difference_as_percent_of_the_mean_size": 2.3, "mean_absolute_difference_in_changes_between_members_as_percent_of_their_mean_size": 54.2}, "B2GP-PLYP-D3(BJ) against ωB97M-V": {"on_each_member's_sign": {"agree": 3, "disagree": 0}, "on_each_pair's_order": {"agree": 3, "disagree": 0}, "mean_difference": 0.0233, "mean_absolute_difference_as_percent_of_the_mean_size": 0.9, "mean_absolute_difference_in_changes_between_members_as_percent_of_their_mean_size": 12.5}, "CCSD(T) against ωB97M-V": {"on_each_member's_sign": {"agree": 3, "disagree": 0}, "on_each_pair's_order": {"agree": 3, "disagree": 0}, "mean_difference": -0.09, "mean_absolute_difference_as_percent_of_the_mean_size": 3.6, "mean_absolute_difference_in_changes_between_members_as_percent_of_their_mean_size": 50.0}}}, {"quantity": "the threshold at 0 K of dissociative ionisation, in eV", "methods_and_checks": ["A threshold is the least energy that an electron has to bring for the parts at rest, with no barrier or resonance calculated, and a negative one means that the step gives out energy. Single points in PySCF, in a triple-zeta basis with diffuse functions (quadruple zeta for CCSD(T)), on ωB97X-D3(BJ) structures, with a shared spin–orbit shift and, unless the value is vertical, zero-point energy. A member may never have been made. Each ion has the lowest form that any start reached. Other isomers weren't searched for, and may lie lower. The check that follows covers only the members that are marked as within it. On 16 measured thresholds of dissociative ionisation (of halomethanes, three hydrides and three carbonyls), ωB97M-V is off by a mean of 0.25 eV (2.1%), which passes the limit of 3% that was set beforehand, as do its trends."], "members": [{"member": "e⁻ + AsMe → As⁺ + CH3 + 2 e⁻", "note": "One determinant may give only part of the spin–orbit lowering of the free As⁺, so thresholds that produce it may be too high.", "ωB97M-V": 12.01, "PBE0-D3(BJ)": 12.24, "r²SCAN-D4": 12.29, "B2GP-PLYP-D3(BJ)": 11.99, "CCSD(T)": 12.05}, {"member": "e⁻ + AsHMe → AsH⁺ + CH3 + 2 e⁻", "ωB97M-V": 11.95, "PBE0-D3(BJ)": 12.14, "r²SCAN-D4": 12.17, "B2GP-PLYP-D3(BJ)": 11.92, "CCSD(T)": 11.98}, {"member": "e⁻ + AsH2Me → AsH2⁺ + CH3 + 2 e⁻", "ωB97M-V": 11.95, "PBE0-D3(BJ)": 12.11, "r²SCAN-D4": 12.11, "B2GP-PLYP-D3(BJ)": 11.93, "CCSD(T)": 11.96}], "agreement": {"margin": 0.05, "all methods": {"on_each_member's_sign": {"agree": 3, "disagree": 0}, "on_each_pair's_order": {"agree": 2, "disagree": 0, "too_close_to_tell": 1}}, "PBE0-D3(BJ) against ωB97M-V": {"on_each_member's_sign": {"agree": 3, "disagree": 0}, "on_each_pair's_order": {"agree": 2, "disagree": 0, "too_close_to_tell": 1}, "mean_difference": 0.193, "mean_absolute_difference_as_percent_of_the_mean_size": 1.6, "mean_absolute_difference_in_changes_between_members_as_percent_of_their_mean_size": null}, "r²SCAN-D4 against ωB97M-V": {"on_each_member's_sign": {"agree": 3, "disagree": 0}, "on_each_pair's_order": {"agree": 2, "disagree": 0, "too_close_to_tell": 1}, "mean_difference": 0.22, "mean_absolute_difference_as_percent_of_the_mean_size": 1.8, "mean_absolute_difference_in_changes_between_members_as_percent_of_their_mean_size": null}, "B2GP-PLYP-D3(BJ) against ωB97M-V": {"on_each_member's_sign": {"agree": 3, "disagree": 0}, "on_each_pair's_order": {"agree": 2, "disagree": 0, "too_close_to_tell": 1}, "mean_difference": -0.0233, "mean_absolute_difference_as_percent_of_the_mean_size": 0.2, "mean_absolute_difference_in_changes_between_members_as_percent_of_their_mean_size": null}, "CCSD(T) against ωB97M-V": {"on_each_member's_sign": {"agree": 3, "disagree": 0}, "on_each_pair's_order": {"agree": 2, "disagree": 0, "too_close_to_tell": 1}, "mean_difference": 0.0267, "mean_absolute_difference_as_percent_of_the_mean_size": 0.2, "mean_absolute_difference_in_changes_between_members_as_percent_of_their_mean_size": null}}}, {"quantity": "the threshold at 0 K of dissociative attachment, with the electron on what remains, in eV", "methods_and_checks": ["A threshold is the least energy that an electron has to bring for the parts at rest, with no barrier or resonance calculated, and a negative one means that the step gives out energy. Single points in PySCF, in a triple-zeta basis with diffuse functions (quadruple zeta for CCSD(T)), on ωB97X-D3(BJ) structures, with a shared spin–orbit shift and, unless the value is vertical, zero-point energy. A member may never have been made. Each ion has the lowest form that any start reached. Other isomers weren't searched for, and may lie lower. Thresholds of attachment aren't checked against measurements."], "members": [{"member": "e⁻ + AsMe → As⁻ + CH3", "ωB97M-V": 1.61, "PBE0-D3(BJ)": 1.63, "r²SCAN-D4": 1.47, "B2GP-PLYP-D3(BJ)": 1.6, "CCSD(T)": 1.54}, {"member": "e⁻ + AsHMe → AsH⁻ + CH3", "ωB97M-V": 1.47, "PBE0-D3(BJ)": 1.48, "r²SCAN-D4": 1.32, "B2GP-PLYP-D3(BJ)": 1.46, "CCSD(T)": 1.41}, {"member": "e⁻ + AsH2Me → AsH2⁻ + CH3", "ωB97M-V": 1.45, "PBE0-D3(BJ)": 1.46, "r²SCAN-D4": 1.28, "B2GP-PLYP-D3(BJ)": 1.45, "CCSD(T)": 1.4}], "agreement": {"margin": 0.05, "all methods": {"on_each_member's_sign": {"agree": 3, "disagree": 0}, "on_each_pair's_order": {"agree": 2, "disagree": 0, "too_close_to_tell": 1}}, "PBE0-D3(BJ) against ωB97M-V": {"on_each_member's_sign": {"agree": 3, "disagree": 0}, "on_each_pair's_order": {"agree": 2, "disagree": 0, "too_close_to_tell": 1}, "mean_difference": 0.0133, "mean_absolute_difference_as_percent_of_the_mean_size": 0.9, "mean_absolute_difference_in_changes_between_members_as_percent_of_their_mean_size": 6.2}, "r²SCAN-D4 against ωB97M-V": {"on_each_member's_sign": {"agree": 3, "disagree": 0}, "on_each_pair's_order": {"agree": 2, "disagree": 0, "too_close_to_tell": 1}, "mean_difference": -0.153, "mean_absolute_difference_as_percent_of_the_mean_size": 10.2, "mean_absolute_difference_in_changes_between_members_as_percent_of_their_mean_size": 18.7}, "B2GP-PLYP-D3(BJ) against ωB97M-V": {"on_each_member's_sign": {"agree": 3, "disagree": 0}, "on_each_pair's_order": {"agree": 2, "disagree": 0, "too_close_to_tell": 1}, "mean_difference": -0.00667, "mean_absolute_difference_as_percent_of_the_mean_size": 0.4, "mean_absolute_difference_in_changes_between_members_as_percent_of_their_mean_size": 6.2}, "CCSD(T) against ωB97M-V": {"on_each_member's_sign": {"agree": 3, "disagree": 0}, "on_each_pair's_order": {"agree": 2, "disagree": 0, "too_close_to_tell": 1}, "mean_difference": -0.06, "mean_absolute_difference_as_percent_of_the_mean_size": 4.0, "mean_absolute_difference_in_changes_between_members_as_percent_of_their_mean_size": 12.5}}}]}